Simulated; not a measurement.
{"material": "amorphous SiO₂/largely crystalline HfO₂ with an oxide layer of Mo", "family": "dipole layers between amorphous silica and largely crystalline hafnia", "design": {"dopant": "Mo", "codopant": null, "share": 50}, "added_cations_1e14_per_cm2": {"Mo": 7.26}, "method": "Learned potentials made this structure. NEP89 quenched the two films, and PET-MAD relaxed them, and then, with every mass set to 25 u, melted the middle of the stack at 5000 K, held it at 3200 K for 4.5 ps, cooled it to 1400 K in 9 ps and then to 100 K, and relaxed it. r²SCAN at 500 eV (PAW, Γ point, dipole correction) then relaxed it for up to 12 steps, towards 0.12 eV/Å. Atoms tagged 0 stayed where the potentials put them, and those tagged 2 moved as one body. The undoped stacks' and crystalline oxides' values were calculated beforehand in the DFT code, with the same PAW files. A threshold shift is the vacuum step of a blank, which is the same stack with a layer of HfO₂, less this stack's.", "check_against_measurements": "This method missed its check: for six elements, differences between mean shifts were 0.32 V off, where 0.25 was allowed and predicting no change gives 0.44. That supports a large change's direction, and not its size. The other quantities are unchecked. No measured shift was compared for Mo.", "limits": "There is no silicon channel, gate metal or fixed charge, and the layer was put at the interface by hand. The potentials have no explicit long-range electrostatics. PET-MAD's energies favour large dipoles more than r²SCAN's do, so it probably exaggerates differences between layers. The slab's free faces can set its gap. The melt's height is fixed by an assumed volume for each oxide, which the added thickness mostly repeats.", "note": "This is one small glass. Its step scatters from glass to glass by 0.6 to 1.2 V, depending on the layer, so only the mean of many is a prediction. A state's shares are as the DFT code divides it among the atoms, and another division would give other shares.", "zero_of_the_shifts": "The blank only adds HfO₂ to HfO₂, which should shift nothing, yet its vacuum step lies 0.26 ± 0.05 V from that of the stack with no layer, for an unknown cause. So the zero of these shifts is unsure by about that much, and those from the blank were mostly more negative than the measured ones. This layer's mean shift is negative from the blank and positive from the stack with no layer, so the calculation doesn't show which way it moves a threshold.", "threshold_shift_of_all_cells_V": {"mean": -0.252, "standard_error": 0.083, "cells": 124, "mean_from_the_stack_with_no_layer": 0.008}, "left_out_of_the_mean_because": "the gap was under 0.2 eV", "r2SCAN": {"vacuum_step_hafnia_less_silica_eV": -2.595, "slab_gap_eV": 0.046, "highest_filled_state_shares": {"O": 0.93, "Si": 0.06, "Hf": 0.0, "Mo": 0.01}, "lowest_empty_state_shares": {"O": 0.36, "Si": 0.0, "Hf": 0.03, "Mo": 0.6}, "threshold_shift_V": 0.7, "largest_force_left_eV_per_angstrom": 0.1, "dopants": {"Mo": {"effective_coordination_number": 4.25, "oxygen_bond_angstrom": 1.814, "share_of_its_oxygens_on_Si": 0.15, "share_of_its_oxygens_on_Hf": 0.58}}, "Si_O_Si_bridges": 45, "oxygens_on_one_Si": 6, "O_O_bonds": 0}, "structure_from_the_learned_potentials": {"cell_angstrom": [10.5, 10.5, 31.0], "elements": "O O O O Si Si O Si Si Si Si O O Si O O O O Si O O O Si O O O Si Si O Si Si Si Si O O O O Si O O O Si O Si O O O O Si O O O O O O Si Si O Si O O O O O Si O O O O Si O O Hf O O O O O O O O O O O O O O Hf O Hf O Hf O O Hf O O O O O Hf Hf O Hf O O O O O Hf O Hf Hf Hf O Hf O Hf O Hf O O O O O O Hf Hf Hf O Hf O O O Hf Hf Hf O O O O Hf Hf O O O O Mo Mo O O O O O O Mo O Mo Mo O O O Mo O O Mo O O Mo O O O O O O O", "tags": "11100110101111110100100100100100010101110111101110000011010011101010010111211112112221122211221212112121222222211222121212121112221211212112111211111111111111111111111111111111", "positions_angstrom": [[1.818, 4.17, 11.208], [10.347, 5.004, 12.731], [8.313, 3.033, 13.074], [1.158, 9.436, 7.407], [10.282, 9.322, 8.213], [6.361, 5.741, 12.546], [1.778, 8.607, 11.502], [3.871, 9.848, 6.721], [1.028, 3.862, 12.58], [7.702, 5.45, 6.672], [3.55, 0.326, 9.626], [3.648, 7.08, 10.397], [1.068, 6.483, 10.521], [9.473, 6.366, 13.085], [3.958, 8.583, 13.25], [6.18, 4.141, 12.278], [6.388, 6.367, 6.473], [0.196, 10.396, 12.041], [8.786, 3.986, 9.066], [4.925, 8.612, 6.551], [10.275, 4.441, 9.43], [4.45, 1.598, 9.042], [5.206, 7.167, 7.234], [7.274, 9.382, 11.362], [5.641, 7.363, 8.799], [8.546, 9.056, 5.633], [3.824, 7.043, 13.754], [4.771, 2.083, 7.529], [7.656, 3.997, 5.938], [1.172, 4.978, 9.967], [1.164, 9.407, 5.795], [3.706, 4.853, 8.129], [9.131, 0.048, 6.036], [4.797, 4.959, 9.342], [3.899, 6.18, 7.194], [8.053, 3.662, 10.454], [9.299, 10.493, 7.666], [7.295, 3.09, 11.753], [5.464, 0.139, 13.061], [5.26, 6.259, 13.618], [9.624, 7.906, 7.752], [0.166, 8.908, 11.389], [2.701, 6.418, 12.727], [6.886, 0.116, 12.218], [4.232, 10.02, 10.861], [0.422, 7.996, 5.387], [2.124, 0.89, 10.3], [6.115, 6.47, 11.148], [5.067, 6.451, 9.967], [3.931, 3.467, 7.297], [6.352, 2.299, 7.397], [4.395, 0.877, 6.486], [0.125, 0.099, 5.329], [2.744, 9.601, 5.536], [3.527, 0.144, 17.673], [1.489, 0.886, 11.854], [9.46, 7.758, 6.117], [9.903, 7.718, 12.262], [7.792, 2.586, 6.743], [8.871, 6.288, 5.896], [6.837, 1.596, 11.464], [7.448, 2.118, 15.753], [7.899, 6.035, 12.936], [8.246, 1.367, 5.754], [4.075, 10.035, 12.504], [8.867, 2.793, 7.955], [0.768, 2.275, 12.352], [2.251, 5.004, 8.828], [7.91, 5.144, 8.278], [2.342, 7.122, 11.307], [3.472, 9.816, 8.309], [10.34, 9.176, 9.819], [9.763, 3.833, 18.134], [0.521, 7.95, 20.111], [1.463, 9.509, 25.668], [8.554, 9.518, 22.032], [0.217, 4.979, 19.491], [8.391, 4.098, 19.803], [5.666, 6.158, 21.567], [6.706, 6.01, 25.671], [0.596, 9.519, 22.124], [1.098, 2.644, 18.674], [1.778, 7.758, 23.851], [9.521, 9.514, 25.618], [9.517, 6.018, 25.625], [5.726, 0.625, 20.047], [0.494, 5.985, 21.74], [5.558, 0.761, 25.239], [4.308, 4.268, 23.658], [8.15, 6.014, 24.149], [9.153, 1.889, 17.946], [4.488, 7.842, 21.458], [4.308, 0.761, 23.653], [7.034, 4.263, 23.855], [6.229, 8.282, 17.688], [7.032, 0.762, 23.855], [3.248, 4.577, 16.611], [4.264, 6.021, 25.616], [8.424, 5.856, 21.895], [5.637, 2.507, 21.806], [5.562, 4.262, 25.242], [7.135, 9.567, 20.519], [7.032, 7.762, 23.857], [4.468, 4.335, 21.518], [1.781, 0.761, 23.851], [9.56, 0.762, 23.665], [9.52, 2.512, 25.62], [6.707, 9.512, 25.671], [1.778, 4.265, 23.845], [2.896, 9.51, 24.135], [4.265, 9.513, 25.608], [9.747, 0.91, 21.554], [4.464, 0.748, 21.592], [0.315, 0.76, 25.246], [9.559, 4.265, 23.666], [5.558, 7.762, 25.243], [7.216, 7.677, 15.943], [0.316, 4.261, 25.246], [8.748, 0.018, 16.012], [0.313, 7.759, 25.249], [8.17, 7.736, 20.285], [1.462, 6.007, 25.669], [7.036, 6.494, 18.156], [1.463, 2.514, 25.662], [5.831, 4.24, 20.0], [3.173, 2.482, 21.894], [6.915, 2.458, 20.247], [2.898, 6.012, 24.138], [8.148, 9.512, 24.147], [4.265, 2.513, 25.607], [9.823, 4.285, 21.447], [6.706, 2.512, 25.666], [4.532, 2.112, 16.032], [3.138, 9.515, 22.037], [8.15, 2.512, 24.145], [9.646, 7.619, 21.602], [2.897, 2.514, 24.133], [8.478, 2.609, 21.996], [8.246, 0.839, 20.272], [9.56, 7.759, 23.665], [3.166, 6.14, 21.855], [1.818, 6.225, 20.109], [7.077, 5.938, 20.093], [4.307, 7.761, 23.655], [6.583, 2.021, 18.194], [10.148, 2.086, 14.921], [1.93, 3.962, 13.949], [8.611, 6.591, 16.326], [1.949, 3.631, 15.765], [0.402, 0.072, 19.883], [3.808, 2.43, 18.901], [2.89, 8.122, 20.08], [0.53, 4.322, 16.566], [2.742, 0.604, 20.302], [3.263, 6.797, 15.251], [8.552, 1.798, 14.408], [2.762, 0.477, 12.806], [4.814, 1.231, 17.44], [3.244, 6.5, 17.2], [7.75, 9.653, 18.411], [2.001, 2.016, 16.16], [9.6, 7.383, 17.412], [1.604, 9.49, 20.65], [9.594, 6.595, 14.727], [0.467, 2.537, 21.202], [7.927, 0.688, 17.354], [2.658, 4.257, 20.336], [1.659, 6.886, 17.748], [2.326, 2.495, 19.885], [5.687, 9.468, 21.962], [5.707, 8.165, 19.72], [4.342, 7.955, 17.23], [8.074, 0.346, 13.426], [6.056, 10.386, 16.872], [8.558, 4.829, 16.833], [3.747, 5.934, 18.822]]}, "structure_after_r2SCAN": {"cell_angstrom": [10.5, 10.5, 31.0], "elements": "O O O O Si Si O Si Si Si Si O O Si O O O O Si O O O Si O O O Si Si O Si Si Si Si O O O O Si O O O Si O Si O O O O Si O O O O O O Si Si O Si O O O O O Si O O O O Si O O Hf O O O O O O O O O O O O O O Hf O Hf O Hf O O Hf O O O O O Hf Hf O Hf O O O O O Hf O Hf Hf Hf O Hf O Hf O Hf O O O O O O Hf Hf Hf O Hf O O O Hf Hf Hf O O O O Hf Hf O O O O Mo Mo O O O O O O Mo O Mo Mo O O O Mo O O Mo O O Mo O O O O O O O", "tags": "11100110101111110100100100100100010101110111101110000011010011101010010111211112112221122211221212112121222222211222121212121112221211212112111211111111111111111111111111111111", "positions_angstrom": [[1.92, 4.264, 11.213], [10.518, 5.06, 12.852], [8.532, 3.05, 12.994], [1.158, 9.436, 7.407], [10.282, 9.322, 8.213], [6.494, 5.746, 12.536], [1.845, 8.662, 11.446], [3.871, 9.848, 6.721], [1.198, 3.923, 12.607], [7.702, 5.45, 6.672], [3.581, 0.325, 9.615], [3.744, 7.062, 10.474], [1.115, 6.52, 10.519], [9.598, 6.43, 13.097], [4.077, 8.667, 13.215], [6.311, 4.124, 12.402], [6.388, 6.367, 6.473], [0.275, 10.449, 12.058], [8.786, 3.986, 9.066], [4.925, 8.612, 6.551], [10.274, 4.441, 9.496], [4.45, 1.598, 9.042], [5.206, 7.167, 7.234], [7.399, 9.345, 11.566], [5.641, 7.363, 8.799], [8.546, 9.056, 5.633], [3.947, 7.139, 13.691], [4.771, 2.083, 7.529], [7.656, 3.997, 5.938], [1.188, 5.008, 9.975], [1.164, 9.407, 5.795], [3.706, 4.853, 8.129], [9.131, 0.048, 6.036], [4.808, 4.944, 9.334], [3.899, 6.18, 7.194], [8.027, 3.68, 10.437], [9.299, 10.493, 7.666], [7.391, 3.086, 11.777], [5.542, 0.236, 13.094], [5.363, 6.326, 13.554], [9.624, 7.906, 7.752], [0.227, 8.968, 11.375], [2.739, 6.529, 12.769], [7.001, 0.129, 12.319], [4.32, 10.072, 10.852], [0.422, 7.996, 5.387], [2.165, 0.885, 10.294], [6.25, 6.364, 11.088], [5.13, 6.418, 9.967], [3.931, 3.467, 7.297], [6.352, 2.299, 7.397], [4.395, 0.877, 6.486], [0.125, 0.099, 5.329], [2.744, 9.601, 5.536], [4.025, 0.565, 17.813], [1.576, 0.928, 11.849], [9.46, 7.758, 6.117], [10.002, 7.761, 12.248], [7.792, 2.586, 6.743], [8.871, 6.288, 5.896], [6.972, 1.582, 11.514], [7.863, 2.413, 15.768], [8.032, 6.046, 12.95], [8.246, 1.367, 5.754], [4.18, 10.12, 12.486], [8.867, 2.793, 7.955], [0.914, 2.35, 12.32], [2.251, 5.004, 8.828], [7.91, 5.144, 8.278], [2.391, 7.163, 11.302], [3.472, 9.816, 8.309], [10.351, 9.216, 9.822], [10.261, 4.278, 18.088], [1.001, 8.431, 20.061], [2.004, 10.01, 25.606], [9.072, 10.014, 21.958], [0.704, 5.444, 19.448], [8.888, 4.565, 19.774], [6.19, 6.659, 21.472], [7.246, 6.512, 25.609], [1.115, 10.002, 22.096], [1.615, 3.126, 18.642], [2.318, 8.26, 23.79], [10.062, 10.015, 25.557], [10.058, 6.519, 25.564], [6.201, 1.104, 19.983], [1.004, 6.474, 21.693], [6.099, 1.262, 25.178], [4.849, 4.769, 23.596], [8.691, 6.516, 24.087], [9.651, 2.336, 17.884], [4.988, 8.339, 21.374], [4.849, 1.262, 23.591], [7.574, 4.764, 23.793], [6.567, 8.794, 17.583], [7.573, 1.264, 23.793], [3.602, 4.835, 16.677], [4.805, 6.522, 25.554], [8.94, 6.338, 21.834], [6.142, 3.0, 21.739], [6.103, 4.764, 25.181], [7.624, 10.05, 20.438], [7.573, 8.264, 23.796], [4.973, 4.848, 21.445], [2.322, 1.262, 23.789], [10.101, 1.264, 23.603], [10.06, 3.014, 25.558], [7.248, 10.014, 25.609], [2.319, 4.766, 23.784], [3.437, 10.012, 24.073], [4.806, 10.015, 25.546], [10.249, 1.379, 21.486], [4.969, 1.24, 21.534], [0.856, 1.262, 25.184], [10.1, 4.766, 23.604], [6.098, 8.263, 25.182], [7.566, 8.171, 15.906], [0.857, 4.763, 25.185], [9.186, 0.344, 16.02], [0.854, 8.261, 25.188], [8.642, 8.213, 20.244], [2.003, 6.509, 25.607], [7.522, 7.027, 18.096], [2.003, 3.016, 25.6], [6.331, 4.731, 19.932], [3.69, 2.984, 21.88], [7.416, 2.953, 20.19], [3.439, 6.514, 24.076], [8.689, 10.014, 24.085], [4.806, 3.014, 25.545], [10.346, 4.772, 21.396], [7.247, 3.013, 25.605], [4.865, 2.571, 16.115], [3.647, 9.991, 21.975], [8.691, 3.013, 24.084], [10.15, 8.11, 21.537], [3.438, 3.015, 24.071], [9.0, 3.093, 21.947], [8.735, 1.324, 20.216], [10.101, 8.261, 23.603], [3.702, 6.64, 21.809], [2.299, 6.707, 20.02], [7.603, 6.398, 20.023], [4.848, 8.262, 23.593], [7.055, 2.487, 18.17], [10.498, 2.115, 14.705], [2.232, 4.0, 13.898], [8.919, 7.042, 16.366], [2.382, 3.826, 15.726], [0.875, 0.539, 19.831], [4.332, 2.912, 18.949], [3.372, 8.615, 20.012], [0.911, 4.549, 16.393], [3.203, 1.118, 20.329], [3.457, 6.962, 15.234], [8.854, 1.883, 14.358], [2.851, 0.532, 12.8], [5.271, 1.678, 17.492], [3.624, 6.761, 17.149], [8.165, 10.12, 18.365], [2.319, 2.227, 16.178], [10.039, 7.926, 17.232], [2.096, 9.968, 20.6], [9.731, 6.798, 14.707], [0.975, 3.014, 21.156], [8.396, 1.157, 17.312], [3.112, 4.738, 20.359], [2.071, 7.205, 17.773], [2.808, 2.981, 19.885], [6.197, 9.959, 21.904], [6.142, 8.692, 19.632], [4.755, 8.198, 17.066], [8.164, 0.416, 13.55], [6.469, 10.84, 16.841], [8.991, 5.283, 16.955], [4.189, 6.331, 18.813]]}, "run_times": ["melt and quench of 2 cells with the learned potential PET-MAD, 64 runs (176 atoms): 2,245 to 7,920 s each on 4 vCPUs (AMD EPYC, Intel Xeon).", "r²SCAN relaxation, 128 runs (176 atoms): 134 to 1,519 s each on 16 vCPUs (AMD EPYC, Intel Xeon).", "HSE06 single point, 4 runs (176 atoms): 613 to 1,022 s each on 16 vCPUs (AMD EPYC, Intel Xeon)."]}